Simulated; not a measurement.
{"formula": "Na2NpN3", "space_group": "C2/m", "property": "refractive index and optical absorption", "method": {"name": "r²SCAN by independent particles, moved to HSE06's gap, without excitons, local fields, phonons or spin–orbit coupling", "program": "dft", "known_error": "In our tests on 54 crystals with direct gaps over 1.2 eV, it missed the refractive index measured below the gap by 3% on average, while Abbe numbers were about a quarter too high, and absorption near the edge was often only half the measured."}, "notes": ["The onsets share the error of HSE06's gap. In our three tests on gaps that end in an empty f level, HSE06 without spin–orbit coupling lay 0 to 1.1 eV above the measured optical gap.", "Coordinates of k are in the reciprocal axes of the conventional cell.", "The remaining notes are on the crystal's structure and ground state.", "With spin–orbit coupling a gap in r²SCAN is usually too narrow, so it needn't be nearer the real one than the gap without."], "caution": "Some of these results are doubtful; see the notes after them.", "structure": {"cell": {"a": 6.031, "b": 9.969, "c": 6.012, "beta": 111.77}, "sites": [["Na", "2a", 0, 0, 0], ["Na", "2d", 0, 0.5, 0.5], ["Na", "4g", 0, 0.3427, 0], ["Np", "4h", 0, 0.1684, 0.5], ["N", "4i", 0.1815, 0, 0.6985], ["N", "8j", 0.2582, 0.1968, 0.3099]], "relaxed_in": "r²SCAN", "starting_structure": "a calculated one from the Alexandria database"}, "values": {"refractive_index_at_long_wavelengths": 2.68, "electronic_permittivity": 7.17, "refractive_index_at_589_nm": 3.23, "refractive_index_at_589_nm_by_polarisation": {"nearly perpendicular to the ab plane": 2.46, "at 9° from a": 3.42, "along b": 3.68}, "birefringence_at_long_wavelengths": 0.701, "birefringence_at_589_nm": 1.222, "abbe_number": null, "onset_of_direct_absorption_at_1_per_μm_eV": 2.15, "onset_above_band_gap_eV": 0.1, "onset_of_direct_absorption_at_10_per_μm_eV": 2.34, "direct_absorption_at_589_nm_per_μm": 0, "efficiency_of_an_ideal_solar_cell_0.5_μm_thick_by_direct_absorption_percent": 18.3}, "ground_state": {"method": "r²SCAN", "program": "dft", "energy_above_hull_meV_per_atom": 50, "magnetic_order": "none"}, "notes_on_the_results": {"notes": ["Every transition is moved up by 1.16 eV, which makes the least direct gap 2.14 eV, as in HSE06. The band gap in HSE06 is 2.05 eV, and without phonons nothing is absorbed between the two.", "The transition across r²SCAN's least direct gap, at a point near k = (0.67, 0, −0.37), is weak: its Kane energy 2|p|²/m is 0.06 eV, as a mean over polarisations. No transition at that point up to 3.0 eV higher has a mean Kane energy of 1 eV.", "Some polarisation reaches 1 per μm at 2.14 eV, and at 2.25 eV all of them do, a spread of 0.11 eV. The first polarisation lies along b and the last at 23° from a, 90° apart.", "Up to 9 eV, the mean ε₂, smoothed by 0.1 eV, has peaks of 6.2 at 2.7 eV, 7.5 at 3.6 eV, 7.4 at 4.5 eV and 6.4 at 5.5 eV.", "The mean index rises by 0.4705 from 656 to 486 nm, for an Abbe number of 4.8, which doesn't count, since the crystal absorbs at or near those wavelengths.", "Sunlight (AM1.5G) offers 13.5 mA/cm² above the band gap of 2.05 eV, of which a film 500 nm thick on a mirror, with no reflection at its front, absorbs 11.4 by direct transitions. With only the radiative loss of a perfect absorber with that gap, a film's efficiency would be 18.3%. That is as uncertain as the absorption near the edge.", "The shift exceeds the gap that it corrects, so the strength of the absorption near the edge is uncertain. With an empty 5f shell, the real absorption can begin far under HSE06's gap. UO₃'s begins about 1 eV under it (Wei et al., Chem. Sci. 16, 6744, 2025), and uranyl salts absorb from 2.5 eV (Skrodzki et al., Sci. Rep. 8, 11629, 2018), though our HSE06 gives UO₂F₂ a gap of 5.0 eV. If p, d or f levels of Np form a band edge, spin–orbit coupling mixes them, which can brighten a weak or forbidden transition, though not one that parity forbids, and can shrink the spread between polarisations. r²SCAN misplaces the f levels of Np, so the transitions from or to them are unreliable.", "Spin–orbit coupling, which is left out, narrows the least direct gap by 0.47 eV, and may move the onsets by as much. The absorption at 589 nm could then be much stronger. A solar cell's efficiency could be far from this one.", "The remaining notes are on the crystal's structure and ground state.", "At its size, the gap in r²SCAN is typically 20 to 40% too narrow, by our tests, and can be under half the real one."]}, "run_times": {"this_property": ["HSE06 single point with band energies (12 atoms, 100 k-points, bands at 7 k-points): 1.9 min on 16 vCPUs (AMD EPYC).", "r²SCAN single point with independent-particle optics, 2 runs (12 atoms, 6×6×6 k-mesh): 26 s (1 k-point for the optics, 40 empty bands) and 6.4 min (61 empty bands, k·p interpolation between the k-points) on 4 vCPUs (AMD EPYC).", "Together these used 57 vCPU-minutes."]}}